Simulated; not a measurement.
{"formula": "Na3AmSb2", "space_group": "P-3m1", "property": "plasma frequency and Fermi velocity", "method": {"name": "r²SCAN+rVV10", "program": "The DFT code and BoltzTraP2 26.3.1", "known_error": "In our tests on 28 metals, its plasma frequencies missed the measured ones by 13% in the median and were mostly too high, most of all in the magnets Fe and FeSn, at 1.7 and 2.6 times the measured."}, "notes": ["BoltzTraP2 interpolated the bands from 202 irreducible k-points. The sums over the Fermi surface are at 300 K, without spin–orbit coupling. The plasma frequency is Drude's, unscreened. All electrons are taken to have one mean free path λ, which isn't calculated. Correlations that make electrons heavier are left out.", "In reality an actinide's 5f bands are much changed by spin–orbit coupling and by correlation, which are left out, so these figures are only a rough guide wherever those bands reach the Fermi level.", "These are the figures of the magnetic order that is given, and can change much with that order.", "The remaining notes are on the crystal's structure and ground state.", "Nearly all the compounds of Am from which the hull is built are copies of like elements' compounds, so a missing competing phase is likelier than usual.", "A partly filled 5f shell has several states in r²SCAN, and a calculation can end in one that is up to 0.1 eV per atom above the lowest, with another gap and another ranking of the magnetic orders. In our tests, r²SCAN's volumes for metals with moments on americium ran from 4 to 15% too large. In our tests against measurement, r²SCAN bound trivalent americium too weakly, by about 0.8 eV for each Am atom, and tetravalent by 0.4. So it can make americium divalent where it really isn't.", "The ground state's moments on americium are the spins alone, without the orbital moments that spin–orbit coupling brings. In trivalent americium, the usual kind, the orbital moment cancels the spin, so americium may really have no moment.", "DFT can miss strong correlation in the 5f bands of americium, so the real states at the Fermi level may be quite different.", "r²SCAN+rVV10 can give a metal moments that are too large, or that the real one lacks, and can choose the wrong order."], "values": {"plasma_frequency_eV": 1.67, "rms_fermi_velocity_1e5_m_per_s": 2.49, "resistivity_times_mean_free_path_1e-16_ohm_m2": 47.6, "lowest_plasma_frequency_eV": 0.64, "highest_plasma_frequency_eV": 2.0, "resistivity_times_mean_free_path_along_best_axis_1e-16_ohm_m2": 34.2, "resistivity_times_mean_free_path_along_worst_axis_1e-16_ohm_m2": 216}, "structure": {"cell": {"a": 5.033, "c": 7.423}, "sites": [["Na", "1a", 0, 0, 0], ["Na", "2d", "1/3", "2/3", 0.1736], ["Am", "1b", 0, 0, 0.5], ["Sb", "2d", "1/3", "2/3", 0.7203]], "relaxed_in": "r²SCAN+rVV10", "starting_structure": "a guess, made by putting other elements into another crystal's structure, with its cell estimated from like compounds, by learned potentials and a fit to DFT's volumes"}, "ground_state": {"method": "r²SCAN+rVV10", "program": "dft", "energy_above_hull_meV_per_atom": 46, "magnetic_order": "antiferromagnetic"}, "notes_on_the_results": {"notes": ["The plasma frequency is 2.00 eV in the ab plane and 0.64 along c, with a root mean square of 1.67. On their own k-mesh, these sums have 0.47 states per eV and atom at the Fermi level.", "The resistivity times λ is 34.2 × 10⁻¹⁶ Ω m² in the ab plane and 216 along c, with a harmonic mean of 47.6."]}, "run_times": {"this_property": ["r²SCAN+rVV10 single point with band energies, 5 runs (12 atoms, 400 k-points, spin-polarised): from 53 s (bands at 31 k-points) to 2.2 min (bands at 320 k-points) on 16 vCPUs (Intel Xeon), summing to 8.0 min.", "BoltzTraP2, band interpolation and Boltzmann transport, 3 runs (12 atoms, 12 bands): from 4 s (31 irreducible k-points) to 4 s (202 irreducible k-points) on 4 vCPUs (Intel Xeon), summing to 12 s.", "Together these used 2.1 vCPU-hours."]}}